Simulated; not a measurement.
{"formula": "NbO2", "space_group": "I4_1/a", "property": "band gap", "method": {"name": "HSE06, without phonons or spin–orbit coupling, but for the values that name the coupling", "program": "dft", "known_error": "In our tests on 150 semiconductors to which it gave 1 to 4 eV, HSE06 missed the measured gap by 0.3 eV on average, and was up to about 1 eV too narrow in ionic ones."}, "notes": ["HSE06's band edges were sought on its k-mesh, at points where the ground state's bands lie at or near their edges, and where its own levels pointed to a narrower gap. So a place that symmetry doesn't fix is usually taken from those bands, and is only rough.", "Coordinates of k are in the reciprocal axes of the conventional cell."], "values": {"band_gap_eV": 1.5, "gap_type": "indirect", "valence_top_at": "near k = (0, 0, 0.52)", "conduction_bottom_at": "zone-boundary point k = (1, 0, 0)", "least_direct_gap_eV": 1.64, "least_direct_gap_at": "near k = (0.5, 0, 0.17)", "band_gap_with_spin_orbit_eV": 1.49}, "measured": ["The measured band gap is 0.85 eV, an indirect gap, at 4 K, by optical absorption, on a film, taken here to be of the form with space group I4_1/a (Stoever et al., Applied Physics Letters, 2020).", "A measured gap includes the effects of vibrations and of spin–orbit coupling, which usually narrow it, and an optical one is lower again by the exciton's binding. Where the gap is indirect, a value that isn't said to be direct or indirect may be the lowest direct gap.", "Measured: band gap 0.88 eV."], "structure": {"origin_choice": 2, "cell": {"a": 13.728, "c": 5.99}, "sites": [["Nb", "16f", 0.1139, 0.1244, 0.4736], ["Nb", "16f", 0.1251, 0.3845, 0.2206], ["O", "16f", 0.0127, 0.3742, 0.9897], ["O", "16f", 0.0259, 0.3757, 0.5032], ["O", "16f", 0.1251, 0.0129, 0.2572], ["O", "16f", 0.125, 0.0238, 0.7486]], "relaxed_in": "r²SCAN", "starting_structure": "a measured one from the Crystallography Open Database"}, "ground_state": {"method": "r²SCAN", "program": "dft", "energy_above_hull_meV_per_atom": 0, "band_gap_eV": 0.71, "magnetic_order": "none"}, "notes_on_the_results": {"notes": ["The gap with spin–orbit coupling is HSE06's, less the 0.01 eV that the coupling takes from the gap in r²SCAN on this structure."]}, "run_times": {"this_property": ["HSE06 single point with band energies, 2 runs (48 atoms, 24 k-points, bands at 1 k-point): 3.4 to 3.8 min each on 32 vCPUs (AMD EPYC).", "r²SCAN+SOC single point with band energies (48 atoms, 24 k-points, with a search for the band edges): 62 min on 16 vCPUs (Intel Xeon).", "Together these used 20 vCPU-hours.", "Of these, the runs added for a study of the band edges with spin–orbit coupling used 17 vCPU-hours."]}}